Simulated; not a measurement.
{"property": "charge levels of a point defect", "host": "silicon", "formula": "Si", "space_group": "Fd-3m", "defect": "Te on a site of Si", "symbol": "Te_Si", "method": "The defects' values and the gaps are calculated by DFT, and not measured. The main ones are the hybrid HSE06's, with r²SCAN's beside them where those were obtained. The program is the DFT code, a plane-wave PAW code, at 420 eV, with one mean-value k-point in each supercell. In every functional the cell is held at r²SCAN's lattice, and the host's sites and the distances between them are r²SCAN's. At each charge r²SCAN relaxed many starts in the small cell (sites, bonds made or broken, spins and random moves), and the best of those in the main cell. HSE06 then relaxed the best few at the charges that might be stable, with further starts where a carrier might settle on one atom. In the main cell the lowest states' energies add r²SCAN's change from that k-point to a 2×2×2 mesh. Charged cells have Kumagai and Oba's correction (Phys. Rev. B 89, 195205), by our own code, with the static permittivity. Band edges are the perfect crystal's in the same functional, a hybrid's from a coarse mesh plus r²SCAN's change to a fine one, and they aren't shifted to the measured gap. As a check of the size, r²SCAN's lowest structures were relaxed again in the large cell. There is no spin–orbit coupling, dispersion term or vibrational energy. Each run's spin is collinear and fixed. Open shells with no net spin were tried only on dangling bonds in a covalent crystal, or where some moments had turned over by themselves. Holes on separate anions were mostly tried only with parallel spins, so their net spin is undecided.", "known_error": "Against 60 measured levels of pairs, most of them in Si and none a deep one in an oxide, this method's HSE06 missed by 0.09 eV on average and by at most 0.42, so close levels or spins may be in the wrong order, and 14 of the 60 came out metastable or at or beyond a band's edge. Against 18 measured binding energies HSE06 missed by 0.21 eV on average and by at most 0.74, nearly always binding too strongly. Other functionals' values weren't checked against measurements. Levels in wide-gap oxides and nitrides are probably less sure, since they move with the share of exact exchange. The large cell moved about 95% of r²SCAN's levels and bindings by 0.09 eV or less, though it tends to move a layered host's further. Searching 61 defects again, with three times the random moves, found a lower state in HSE06 for 5 of them, by 0.2 to 0.5 eV, and at 7 of 183 stable charges.", "definitions": "Each charge has the lowest sites, shape and spin that were found for it, so a level may join states on unlike sites. Levels are thermodynamic. Stable charges, structures and unlabelled values are HSE06's. A level at or just beyond an edge is of a localised state, and may lie inside the real gap, above all where HSE06's is too narrow. Another functional's values are for the same charges, from its own valence band, and may lie outside its own gap. They're left out where no such state was obtained in it, or its lowest isn't counted. A state isn't counted if a carrier has over 30% of its weight spread on the far half of the atoms, so shallow, hydrogen-like levels are missing, and such a donor or acceptor shows as charged across the gap. Nor is one in which the host breaks down at an extreme charge, by joining its anions with more holes than the parts bring or by further atoms leaving their sites, though most that have a milder charge's shape do count, as do most pairs with v_O at +2. Such states weren't searched in full. A state's energy is its cell's less the perfect cell's, with its electrons exchanged at the valence band's top and no reservoir for its atoms. Its nearest atoms are in Å from its middle. An atom's moment is the spin in its share of the cell, which can be a neighbour's dangling bond's. A small v is a vacancy.", "notes_with_values_in_HSE06_unless_they_name_another_method": [], "band_gap_eV": {"HSE06": 1.14, "r2SCAN": 0.77}, "stable_charges_in_HSE06": [2, 1, 0], "charge_transition_levels": [{"transition": "(+2/+1)", "above_valence_band_eV": {"HSE06": 0.74, "r2SCAN": 0.4, "r2SCAN_in_the_large_cell": 0.4}, "below_conduction_band_in_HSE06_eV": 0.41}, {"transition": "(+1/0)", "above_valence_band_eV": {"HSE06": 1.01, "r2SCAN": 0.68, "r2SCAN_in_the_large_cell": 0.66}, "below_conduction_band_in_HSE06_eV": 0.13}], "states": [{"method": "HSE06, with r²SCAN's change to the finer mesh in its energy", "charge": 2, "stable_for_fermi_levels_eV": [0.0, 0.74], "net_spin_μB": 0, "structure": "One Te lies on a 4-fold site of Si, with 4 Si at 2.62 Å.", "energy_eV": {"HSE06": -6347.458}, "of_which_Kumagai_Oba_correction_eV": 0.528, "nearest_atoms": ["Te 0.00 0.00 0.00", "Si 1.52 1.52 1.51", "Si -1.51 -1.51 1.51", "Si 1.52 -1.51 -1.52", "Si -1.51 1.52 -1.52"]}, {"method": "HSE06, with r²SCAN's change to the finer mesh in its energy", "charge": 1, "stable_for_fermi_levels_eV": [0.74, 1.01], "net_spin_μB": 1, "structure": "One Te lies on a 4-fold site of Si, with 4 Si at 2.63 to 2.65 Å. Its largest moments, in μB, are 0.11 on Si, 0.10 on Si and 0.10 on Si.", "energy_eV": {"HSE06": -6346.722}, "of_which_Kumagai_Oba_correction_eV": 0.17, "nearest_atoms": ["Te 0.00 0.00 0.00", "Si -1.52 -1.52 1.52", "Si 1.52 -1.56 -1.52", "Si 1.52 1.52 1.56", "Si -1.56 1.52 -1.52"]}, {"method": "HSE06, with r²SCAN's change to the finer mesh in its energy", "charge": 0, "stable_for_fermi_levels_eV": [1.01, 1.14], "net_spin_μB": 0, "structure": "One Te lies on a 4-fold site of Si, with 4 Si at 2.63 to 2.68 Å.", "energy_eV": {"HSE06": -6345.713}, "of_which_Kumagai_Oba_correction_eV": 0, "nearest_atoms": ["Te 0.00 0.00 0.00", "Si -1.52 -1.52 1.52", "Si 1.51 -1.61 -1.51", "Si -1.61 1.51 -1.51", "Si 1.52 1.51 1.61"]}], "search": {"charges_tried": [-2, -1, 0, 1, 2, 3, 4], "r2SCAN_relaxations_in_the_small_cell": 256, "r2SCAN_relaxations_in_the_main_cell": 8, "HSE06_relaxations": 3}, "host_crystal": {"lattice": "relaxed in r²SCAN", "primitive_cell_Å": ["0.0000 2.7221 -2.7221", "-2.7221 -2.7221 0.0000", "0.0000 2.7221 2.7221"], "atoms_Å": ["Si -2.0415 0.6805 -2.0416", "Si -0.6805 2.0416 2.0416"], "static_permittivity_in_r2SCAN_xx_yy_zz": [11.7, 11.7, 11.7], "supercells": {"small": {"atoms": 64, "nearest_image_Å": 10.9}, "main": {"atoms": 216, "nearest_image_Å": 16.3, "matrix": [[-3, -6, -3], [-3, 0, 3], [-3, 0, -3]], "k_point": [0.23, -0.23, -0.25]}, "large": {"atoms": 512, "nearest_image_Å": 21.8}}}, "run_times": ["search of many r²SCAN relaxations, four at a time, in the small cell, 7 runs (64 atoms): 317 to 953 s each on 16 vCPUs (AMD EPYC).", "r²SCAN relaxation, in the main cell, 9 runs: 70 to 261 s each on 8 vCPUs (AMD EPYC).", "HSE06 band edges, in the primitive cell (2 atoms): 7 s on 32 vCPUs (AMD EPYC).", "r²SCAN band edges, in the primitive cell, 2 runs (2 atoms): 6 to 14 s each on 32 vCPUs (AMD EPYC).", "HSE06 relaxation, in the main cell, 4 runs: 7 to 17 s each on one H100.", "r²SCAN single point, in the main cell on 2×2×2 k-points, 7 runs: 87 to 283 s each on 16 vCPUs (AMD EPYC).", "r²SCAN single point, in the main cell, 3 runs: 74 to 126 s each on 8 vCPUs (AMD EPYC).", "r²SCAN relaxation, in the large cell: 113 s on 32 vCPUs (AMD EPYC).", "r²SCAN relaxation, in the large cell, 3 runs: 10 to 16 s each on one H100."]}